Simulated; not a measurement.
{"formula": "Li2NdReN4", "space_group": "Pmn2_1", "property": "effective masses", "method": {"name": "r²SCAN without spin–orbit coupling or phonons, as the bare bands' conductivity masses, averaged over each edge's carriers at 300 K", "program": "Our DFT code and BoltzTraP2 26.3.1", "known_error": "We have no test with 4f electrons in the core, and in our tests against HSE06 with spin–orbit coupling, r²SCAN's mean masses were 8% off for the electrons of 12 semiconductors and 13% off for the holes of nine, which were mostly too light."}, "notes": ["A carrier's mass is the harmonic mean over directions.", "The distance to the next band is the least at one k-point, among the states within 0.1 eV of the edge.", "Spin–orbit coupling on its heavy atoms can change the masses markedly.", "Real 4f levels, which are left out, can lie within the gap, and then take the place of a band edge.", "Coordinates of k are in the reciprocal axes of the conventional cell.", "The remaining notes are on the crystal's structure and ground state.", "Nd is calculated as trivalent, with its 4f electrons held in the core, so their moment and levels are left out. Its PAW file is pslibrary's, regenerated with an added f projector that was set by agreement with VASP.", "The gap in r²SCAN is usually too narrow, but the 4f levels that are left out, above all Pr's and Tb's, can really lie inside a wide gap, and make the real one narrower still.", "The ground state's values with spin–orbit coupling are our DFT code's without it, plus the changes that VASP finds in r²SCAN, since our DFT code can't add it with our PAW files that hold 4f electrons in the core."], "values": {"electron_mass_mₑ": 1.4, "electron_masses_by_direction_mₑ": {"along a": 1.0, "along b": 1.3, "along c": 2.9}, "electron_density_of_states_mass_mₑ": 1.4, "effective_density_of_conduction_states_at_300_K_per_cm3": 4.3e+19, "conduction_bottom_at": "zone-boundary point k = (0, 0.5, 0)", "distance_to_the_next_conduction_band_eV": 0.07, "hole_mass_mₑ": 1.1, "hole_masses_by_direction_mₑ": {"along b": 0.75, "along a": 0.82, "along c": 6.1}, "hole_density_of_states_mass_mₑ": 1.5, "effective_density_of_valence_states_at_300_K_per_cm3": 4.5e+19, "valence_top_at": "zone-boundary point k = (0, 0.5, 0)", "distance_to_the_next_valence_band_eV": 0.13}, "structure": {"cell": {"a": 7.648, "b": 5.174, "c": 5.136}, "sites": [["Li", "4b", 0.2463, 0.2131, 0], ["Nd", "2a", 0, 0.213, 0.5003], ["Re", "2a", 0, 0.697, 0.0103], ["N", "2a", 0, 0.3509, 0.9536], ["N", "2a", 0, 0.728, 0.3623], ["N", "4b", 0.1948, 0.8428, 0.8754]], "relaxed_in": "r²SCAN", "starting_structure": "a calculated one from the Alexandria database"}, "ground_state": {"method": "r²SCAN", "program": "our DFT code", "energy_above_hull_meV_per_atom": 0, "magnetic_order_without_4f_moments": "none"}, "run_times": {"this_property": ["Our DFT code, r²SCAN single point with band energies, 2 runs (16 atoms, 75 k-points): 21 s (bands at 42 k-points) and 34 s (bands at 54 k-points) on 4 vCPUs (Intel Xeon).", "Our DFT code, r²SCAN single point with band energies, 4 runs (16 atoms, 75 k-points): from 21 s (bands at 253 k-points) to 48 s (bands at 320 k-points) on 16 vCPUs (Intel Xeon), summing to 2.1 min.", "BoltzTraP2, band interpolation and Boltzmann transport (16 atoms, 8 bands, 575 irreducible k-points): 29 s on 4 vCPUs (AMD EPYC).", "Together these used 39 vCPU-minutes."]}}